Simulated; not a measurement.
{"title": "NH₃(g) → NH₂* + H*, at two bonded surface atoms (bare Ga and bare N) on GaN(10-10), strained by −1.5% in its plane", "sort": "dissociative adsorption", "process": "epitaxy on GaN from the vapour, or its doping, pretreatment or contamination", "equation": "NH₃(g) → NH₂* + H*", "surface": "GaN(10-10), strained by −1.5% in its plane: the unreconstructed m-plane. It is clean. The site is two bonded surface atoms (Ga and N), which are bare. In the equation, * marks a group on the surface.", "molecules": ["ammonia"], "series": [{"series": "dissociative adsorption, as the strain changes (reaction: NH₃(g) → NH₂* + H*; crystal: GaN; face: (10-10); cover of the other sites: none; at two bonded surface atoms (bare Ga and bare N))", "what_changes": "the strain", "here": "strained by −1.5% in its plane"}, {"series": "dissociative adsorption, as the reaction changes (crystal: GaN; face: (10-10); cover of the other sites: none; strain: strained by −1.5% in its plane; at two bonded surface atoms (bare Ga and bare N))", "what_changes": "the reaction", "here": "NH₃(g) → NH₂* + H*"}], "method": {"slab": "The slab has 6 atomic layers, and was built, before its strain, at the bulk's r²SCAN+rVV10 lattice constants. Its lowest two layers are held, as is the underside's ending of H. The top's reconstruction and cover were chosen, and weren't tested against others. For this record DFT relaxed all but the 48 held atoms of the slab's 112 (Ga₄₈N₄₈H₁₆), in a periodic cell of 12.52 by 10.19 Å at 90° (1.28 nm²) that is 22.5 Å high.", "dft": "Plane-wave PAW DFT in our DFT code, with a cutoff of 510 eV (around which the plane waves fade out), a 2×2 mesh of k-points shifted from Γ by 0.5 and 0.5 of a step, Gaussian smearing of 0.02 eV and a dipole correction. Each gas is one molecule in a box, at the same cutoff. Structures were converged on r²SCAN+rVV10's own forces, to 0.03 eV/Å unless a doubt says otherwise, by our optimiser, in which a learned potential only chooses the next point. Each energy is then a single point with a search for lower electronic states, magnetic ones included. The values in HSE06-D3(BJ), rev-vdW-DF2, RPBE and ωB97M-V are such single points on r²SCAN+rVV10's structures, and not those methods' own minima or saddles. RPBE has no dispersion term, so can put a state that dispersion binds, as it does a large adsorbed molecule, far too high.", "search": "Paths were searched with the potential PET-MAD (PET-MAD-S 1.6, learned from r²SCAN without spin), with D3(BJ) added. From 2 choices of reacting atoms it relaxed 101 poses with the bonds half made, tried to climb from 12 of them to saddles, and drove the bonds from 10 other starts, and found 14 paths, repeats included. The choices were of these sorts: NH₂ goes to the Ga atom and H to the N atom; NH₂ goes to the N atom and H to the Ga atom. 2 of the lowest paths were then tried in DFT. The record gives one that runs downhill from the gas if there is one, and otherwise the lowest, preferring those without side reactions. Each saddle has a negative curvature in DFT, and was followed down on both sides. A lower path, or another reaction altogether, may exist. Any barrier between the gas and the path's start wasn't searched for in DFT.", "zero_point_terms": "They are harmonic, from the vibrations of 10 atoms at and around the reacting bonds, with all the others held. Each is for r²SCAN+rVV10's own states, and needn't suit a method whose value is between others.", "warnings": "The optimiser's points go through the program's interface for dynamics, which can warn of a trajectory's energy whenever the search jumps to an unrelated structure. A real change of electronic state at a given structure shows against its single point, and is then listed as a doubt."}, "known_errors": ["This sort of step missed our check against measurements. Against 3 measured activation energies of hydrides' and HCl's sticking on Si(001) and Ge(001), with zero-point terms added and the lowest of our mechanisms for each, r²SCAN+rVV10 was off by 0.33 eV on average (98% of their mean size), and too low in each. On the same structures the error was 0.26 eV (77%) in HSE06-D3(BJ), 0.21 eV (62%) in rev-vdW-DF2, 0.19 eV (57%) in RPBE. An apparent activation energy of sticking is only a rough measure of the saddle's energy from the gas.", "In 94 random steps of this kind, a second search with two to four times the tries found a path more than 0.1 eV lower, or one with no barrier, in 6, where barriers averaged 1.0 eV. Six slower ones hadn't ended, and neither search can find a mechanism that wasn't among its routes.", "On our structures, mostly of non-metals, VASP's single points repeated 133 of r²SCAN+rVV10's barriers to 0.008 eV on average (1% of their mean size), and 159 reaction energies to 0.012 eV (1%). A finer k-mesh moved such values by under 0.01 eV on average (under 1%), and by 0.17 eV at most.", "Energies are electronic ones, extrapolated to no smearing, with no zero-point, thermal or entropy terms and no spin–orbit coupling. They hold for this slab and coverage, and the slab's size wasn't varied for this case."], "doubts": ["Some of these results are doubtful; see the notes after them."], "reacting_bonds": {"site_and_mechanism": "NH₂ goes to the Ga atom and H to the N atom", "bonds_to_form": ["N113–Ga2", "H114–N6"], "bonds_to_break": ["N113–H114"]}, "outcome": "One saddle was found on the path.", "values": [{"quantity": "barrier", "definition": "The energy of the saddle less that of the adsorbed complex. The path itself starts 0.13 eV above the latter, and no barrier between those two was calculated.", "eV": {"r²SCAN+rVV10": 0.89, "HSE06-D3(BJ)": 0.88, "rev-vdW-DF2": 0.88, "RPBE": 0.85, "ωB97M-V": 0.97}, "agreement": "The slab's 4 methods with dispersion span 0.09 eV, or 10% of r²SCAN+rVV10's value.", "zero_point_term_to_add_eV": {"r²SCAN+rVV10": -0.14}}, {"quantity": "saddle's energy from the gas", "definition": "The energy of the saddle less that of the reactants apart. It's negative where the saddle lies below the gas's level.", "eV": {"r²SCAN+rVV10": -0.82, "HSE06-D3(BJ)": -0.81, "rev-vdW-DF2": -0.68, "RPBE": -0.24, "ωB97M-V": -0.7}, "agreement": "The slab's 4 methods with dispersion agree on the sign, and span 0.14 eV, or 17% of r²SCAN+rVV10's value. RPBE, without dispersion, has the same sign as r²SCAN+rVV10.", "zero_point_term_to_add_eV": {"r²SCAN+rVV10": -0.02}}, {"quantity": "reverse barrier", "definition": "The energy of the saddle less that of the path's end.", "eV": {"r²SCAN+rVV10": 1.18, "HSE06-D3(BJ)": 1.22, "rev-vdW-DF2": 1.1, "RPBE": 1.15, "ωB97M-V": 1.35}, "agreement": "The slab's 4 methods with dispersion span 0.25 eV, or 21% of r²SCAN+rVV10's value.", "zero_point_term_to_add_eV": {"r²SCAN+rVV10": -0.09}}, {"quantity": "adsorption energy", "definition": "The energy of the adsorbed complex less that of the reactants apart. It's negative where the gas binds, before it reacts. Only places near the reacting sites were searched.", "eV": {"r²SCAN+rVV10": -1.71, "HSE06-D3(BJ)": -1.7, "rev-vdW-DF2": -1.56, "RPBE": -1.08, "ωB97M-V": -1.67}, "agreement": "The slab's 4 methods with dispersion agree on the sign, and span 0.15 eV, or 9% of r²SCAN+rVV10's value. RPBE, without dispersion, has the same sign as r²SCAN+rVV10.", "zero_point_term_to_add_eV": {"r²SCAN+rVV10": 0.12}}, {"quantity": "reaction energy", "definition": "The energy of the path's end less that of the reactants apart. It's negative where the step releases energy. The product is the minimum in which this path ends, and may not be the lowest.", "eV": {"r²SCAN+rVV10": -2.0, "HSE06-D3(BJ)": -2.03, "rev-vdW-DF2": -1.78, "RPBE": -1.38, "ωB97M-V": -2.05}, "agreement": "The slab's 4 methods with dispersion agree on the sign, and span 0.27 eV, or 13% of r²SCAN+rVV10's value. RPBE, without dispersion, has the same sign as r²SCAN+rVV10.", "zero_point_term_to_add_eV": {"r²SCAN+rVV10": 0.07}}, {"quantity": "reaction energy to the lowest product found", "definition": "The same equation's energy, to the lowest product found, which DFT relaxed from a like state that this or another case had reached on the same face. This case's series take this value. In it Ga2 is bonded to N22, N6, N23 and N113; N6 is bonded to H114, Ga27, Ga2 and Ga26; N113 is bonded to H116, H115, Ga2 and Ga1; H114 is bonded to N6.", "eV": {"r²SCAN+rVV10": -2.36, "HSE06-D3(BJ)": -2.34, "rev-vdW-DF2": -2.18, "RPBE": -1.7, "ωB97M-V": -2.39}, "agreement": "The slab's 4 methods with dispersion agree on the sign, and span 0.21 eV, or 9% of r²SCAN+rVV10's value. RPBE, without dispersion, has the same sign as r²SCAN+rVV10."}], "rate_constants": {"about": "log₁₀ of rates in s⁻¹ over one saddle at one site, by harmonic transition-state theory. Each takes its method's energies, and r²SCAN+rVV10's quantum vibrations of the atoms that the zero-point terms cover, with those under 50 cm⁻¹ raised to that. The spread is that of the methods with dispersion. It isn't the whole error, since tunnelling, other paths, anharmonic motion and the other atoms' entropy are left out. None is given where a barrier is too low for the theory, or from a molecule that the method binds by under 3kT. They haven't been checked against measurements, and aren't rates of growth or etching.", "tables": [{"of": "From the adsorbed complex over the saddle. The molecule can desorb instead, so this doesn't rank gases by how readily they react.", "rates": [{"celsius": 700, "log10_per_second": {"r²SCAN+rVV10": 9.2, "HSE06-D3(BJ)": 9.2, "rev-vdW-DF2": 9.3, "RPBE": 9.4, "ωB97M-V": 8.8}, "spread_in_decades": 0.5}, {"celsius": 900, "log10_per_second": {"r²SCAN+rVV10": 9.9, "HSE06-D3(BJ)": 10.0, "rev-vdW-DF2": 10.0, "RPBE": 10.1, "ωB97M-V": 9.6}, "spread_in_decades": 0.4}, {"celsius": 1100, "log10_per_second": {"r²SCAN+rVV10": 10.4, "HSE06-D3(BJ)": 10.5, "rev-vdW-DF2": 10.5, "RPBE": 10.6, "ωB97M-V": 10.2}, "spread_in_decades": 0.3}]}, {"of": "Backwards from the path's end over the saddle.", "rates": [{"celsius": 700, "log10_per_second": {"r²SCAN+rVV10": 6.6, "HSE06-D3(BJ)": 6.3, "rev-vdW-DF2": 7.0, "RPBE": 6.7, "ωB97M-V": 5.7}, "spread_in_decades": 1.3}, {"celsius": 900, "log10_per_second": {"r²SCAN+rVV10": 7.5, "HSE06-D3(BJ)": 7.3, "rev-vdW-DF2": 7.9, "RPBE": 7.7, "ωB97M-V": 6.8}, "spread_in_decades": 1.1}, {"celsius": 1100, "log10_per_second": {"r²SCAN+rVV10": 8.2, "HSE06-D3(BJ)": 8.1, "rev-vdW-DF2": 8.5, "RPBE": 8.3, "ωB97M-V": 7.6}, "spread_in_decades": 0.9}]}]}, "states": {"about": "All of these are r²SCAN+rVV10's, unless a key names another method. An atom's number is its place in the cell, and a bonded neighbour is any atom within about 1.3 times the sum of the covalent radii, which at a saddle can be a mere contact. Energies count from the surface before the step, with any arriving gas far away. An imaginary wavenumber is from DFT's curvature along a direction that the optimiser's model gave, so its size is a lower limit. Stiff vibrations are the harmonic ones above 1300 cm⁻¹, of the atoms around the reacting bonds alone. A slab's gap and edges are those of the whole thin slab at its k-points, surface states and underside included, so they aren't the material's own. Those points omit Γ, so they can overstate even the slab's gap, and serve only to compare states. Where a molecule has no bound empty level, its LUMO is a state of its box. The dipole is the whole cell's, and is positive where its positive end is on top.", "in_order": [{"state": "the surface before the step", "is": "a minimum", "bonded_neighbours_Å": {"Ga2": "N6 1.80, N22 1.89, N23 1.89", "N6": "Ga2 1.80, Ga26 1.88, Ga27 1.88"}, "bader_charges_e": {"Ga2": 1.56, "N6": -1.59}, "gap_eV": {"r²SCAN+rVV10": 2.73, "HSE06-D3(BJ)": 3.57}, "band_edges_from_the_vacuum_eV": {"r²SCAN+rVV10": {"highest_filled": -6.0, "lowest_empty": -3.27}, "HSE06-D3(BJ)": {"highest_filled": -6.4, "lowest_empty": -2.84}}, "dipole_e_Å": 0.12}, {"state": "the arriving gas", "is": "a molecule of NH₃", "lengths_Å": {"N113–H114": 1.01}, "stiff_vibrations_per_cm": [1670, 1671, 3473, 3592, 3595], "bonded_neighbours_Å": {"N113": "H114 1.01, H115 1.01, H116 1.01", "H114": "N113 1.01"}, "bader_charges_e": {"N113": -1.05, "H114": 0.35}, "homo_lumo_gap_eV": {"r²SCAN+rVV10": 6.23, "HSE06-D3(BJ)": 6.76}}, {"state": "the adsorbed complex", "is": "a minimum off the path, the lowest that was found with the gas whole, which may lie at another site", "energy_eV": -1.71, "lengths_Å": {"N113–H114": 1.05, "N113–Ga2": 2.04, "H114–N14": 1.83}, "stiff_vibrations_per_cm": [1618, 1662, 2826, 3494, 3568], "bonded_neighbours_Å": {"Ga2": "N6 1.84, N22 1.94, N23 1.94, N113 2.04", "N14": "Ga10 1.82, Ga18 1.90, Ga19 1.91", "N113": "H116 1.01, H115 1.01, H114 1.05, Ga2 2.04", "H114": "N113 1.05"}, "bader_charges_e": {"Ga2": 1.67, "N14": -1.61, "N113": -1.19, "H114": 0.49, "sum over the atoms from the gas": 0.11}, "gap_eV": {"r²SCAN+rVV10": 2.6, "HSE06-D3(BJ)": 3.43}, "dipole_e_Å": 0.62}, {"state": "the path's start", "is": "a minimum", "energy_eV": -1.58, "lengths_Å": {"N113–Ga2": 2.06, "H114–N6": 3.24, "N113–H114": 1.02}}, {"state": "the saddle", "is": "a saddle", "energy_eV": -0.82, "lengths_Å": {"N113–Ga2": 1.97, "H114–N6": 1.39, "N113–H114": 1.28}, "angles_deg": {"H114–N113–Ga2": 72, "N113–H114–N6": 137}, "imaginary_wavenumber_per_cm": 1392, "stiff_vibrations_per_cm": [1509, 1521, 1725, 3486, 3584], "bonded_neighbours_Å": {"Ga2": "N22 1.91, N23 1.91, N6 1.93, N113 1.97, H114 1.99", "N6": "Ga26 1.87, Ga27 1.87, Ga2 1.93", "N113": "H116 1.01, H115 1.01, H114 1.28, Ga2 1.97", "H114": "N113 1.28, Ga2 1.99"}, "bader_charges_e": {"Ga2": 1.69, "N6": -1.65, "N113": -1.25, "H114": 0.5, "sum over the atoms from the gas": 0.02}, "gap_eV": {"r²SCAN+rVV10": 2.77, "HSE06-D3(BJ)": 3.6}, "dipole_e_Å": 0.44}, {"state": "the path's end", "is": "a minimum", "energy_eV": -2.0, "lengths_Å": {"N113–Ga2": 1.86, "H114–N6": 1.02, "N113–H114": 2.79}, "stiff_vibrations_per_cm": [1582, 3448, 3475, 3545], "bonded_neighbours_Å": {"Ga2": "N113 1.86, N22 1.95, N23 1.95, N6 1.96", "N6": "H114 1.02, Ga27 1.91, Ga26 1.91, Ga2 1.96", "N113": "H115 1.02, H116 1.02, Ga2 1.86", "H114": "N6 1.02"}, "bader_charges_e": {"Ga2": 1.7, "N6": -1.5, "N113": -1.26, "H114": 0.38, "sum over the atoms from the gas": -0.19}, "gap_eV": {"r²SCAN+rVV10": 2.56, "HSE06-D3(BJ)": 3.48}, "dipole_e_Å": 0.08}]}, "structures": {"about": "Positions in Å of the reacting groups and the atoms that hold them, with the vacuum along +z. The slab is periodic in its plane, so two bonded atoms may be printed a cell apart. The minima and saddles are r²SCAN+rVV10's.", "the path's start": "Ga2 4.69 2.62 13.91; N6 4.69 4.46 14.01; N22 3.14 1.89 13.03; N23 6.25 1.89 13.03; Ga26 3.15 5.04 13.14; Ga27 6.23 5.04 13.14; N113 4.69 1.72 15.76; H114 4.71 2.40 16.51; H115 5.48 1.08 15.83; H116 3.87 1.12 15.85", "the saddle": "Ga2 4.69 2.55 13.89; N6 4.69 4.47 13.98; N22 3.13 1.88 13.03; N23 6.25 1.88 13.02; Ga26 3.13 5.05 13.12; Ga27 6.25 5.05 13.12; N113 4.70 2.84 15.85; H114 4.70 3.98 15.28; H115 5.52 2.59 16.39; H116 3.88 2.59 16.39", "the path's end": "Ga2 4.69 2.48 14.08; N6 4.69 4.43 13.93; N22 3.15 1.90 13.04; N23 6.24 1.90 13.04; Ga26 3.10 5.04 13.07; Ga27 6.29 5.04 13.07; N113 4.69 2.11 15.90; H114 4.69 4.72 14.91; H115 5.50 1.56 16.18; H116 3.90 1.53 16.17"}, "notes_on_the_results": {"doubts": ["DFT gives the path's end an imaginary vibration, of 233i cm⁻¹, so it may be no true minimum."]}, "run_times": ["relaxations with the learned potential PET-MAD and D3(BJ) (112 atoms): 31 s on 8 vCPUs (AMD EPYC).", "search for the step's paths with the learned potential PET-MAD and D3(BJ) (116 atoms): 2,317 s on 16 vCPUs (AMD EPYC).", "r²SCAN+rVV10 relaxation in our DFT code, with the learned potential PET-MAD choosing the steps, 6 runs (112 to 116 atoms): 52 to 146 s each on 16 vCPUs (AMD EPYC, Intel Xeon).", "r²SCAN+rVV10 single point in our DFT code, with a search for lower electronic states, 9 runs (112 to 116 atoms): 91 to 205 s each on 16 vCPUs (AMD EPYC, AMD EPYC 9755, Intel Xeon).", "r²SCAN+rVV10 relaxation of a molecule in our DFT code, with the learned potential PET-MAD choosing the steps (4 atoms): 12 s on 8 vCPUs (AMD EPYC).", "r²SCAN+rVV10 single point of a molecule in our DFT code, with a search for lower electronic states (4 atoms): 13 s on 8 vCPUs (AMD EPYC).", "r²SCAN+rVV10 search for saddles and their ends in our DFT code, with the learned potential PET-MAD choosing the steps (116 atoms): 745 s on 16 vCPUs (AMD EPYC).", "search for the lowest product with the learned potential PET-MAD and D3(BJ) (116 atoms): 447 s on 16 vCPUs (AMD EPYC).", "rev-vdW-DF2 single point in our DFT code, with a search for lower electronic states, 2 runs (112 to 116 atoms): 61 to 98 s each on 16 vCPUs (AMD EPYC, Intel Xeon).", "RPBE single point in our DFT code, with a search for lower electronic states, 2 runs (112 to 116 atoms): 47 to 243 s each on 16 vCPUs (AMD EPYC, Intel Xeon).", "HSE06-D3(BJ) single point in our DFT code, with a search for lower electronic states (116 atoms): 23 s on one H100.", "ωB97M-V single point in our DFT code, with a search for lower electronic states, 2 runs (112 to 116 atoms): 49 to 66 s each on one H100.", "rev-vdW-DF2 single point of a molecule in our DFT code, with a search for lower electronic states (4 atoms): 10 s on 8 vCPUs (AMD EPYC).", "RPBE single point of a molecule in our DFT code, with a search for lower electronic states (4 atoms): 6 s on 8 vCPUs (AMD EPYC).", "HSE06-D3(BJ) single point of a molecule in our DFT code, with a search for lower electronic states (4 atoms): 11 s on 8 vCPUs (AMD EPYC).", "ωB97M-V single point of a molecule in our DFT code, with a search for lower electronic states (4 atoms): 32 s on 8 vCPUs (AMD EPYC).", "HSE06-D3(BJ) single point in our DFT code, with a search for lower electronic states (112 atoms): 1,381 s on 16 vCPUs (Intel Xeon).", "rev-vdW-DF2 single points on 3 structures in our DFT code, with a search for lower electronic states (116 atoms): 664 s on 16 vCPUs (Intel Xeon).", "RPBE single points on 3 structures in our DFT code, with a search for lower electronic states (116 atoms): 203 s on 16 vCPUs (AMD EPYC).", "HSE06-D3(BJ) single points on 3 structures in our DFT code, with a search for lower electronic states (116 atoms): 74 s on one H100.", "ωB97M-V single points on 3 structures in our DFT code, with a search for lower electronic states (116 atoms): 11,837 s on 16 vCPUs (Intel Xeon).", "r²SCAN+rVV10 force constants by finite differences in our DFT code, 4 runs (112 to 116 atoms): 450 to 1,965 s each on 16 vCPUs (AMD EPYC, Intel Xeon).", "r²SCAN+rVV10 force constants by finite differences in our DFT code (4 atoms): 40 s on 8 vCPUs (AMD EPYC)."]}